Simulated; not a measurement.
{"title": "Co-reactant's ligand exchange, on α-cristobalite SiO₂(101) with 4.9 single silanols per nm²: first WF₆ binds at O–H and loses F as HF; and in this step H₂S replaces the grafted group's F with SH, releasing HF", "sort": "co-reactant's ligand exchange", "process": "Steps of this sort occur in a co-reactant's half-cycle of atomic layer deposition. These molecules and this surface are one of many combinations that were calculated for comparison, and need not be a working process.", "equation": "O–WF₅* + H₂S → O–WF₄(SH)* + HF", "notation": "A star marks what is bound to the surface. The atoms before a grafted atom count the surface's hydrogens that its ligands have taken, and it may be bonded to more.", "surface": "α-cristobalite SiO₂(101) with 4.9 single silanols per nm², carrying the product of O–H* + WF₆ → O–WF₅* + HF. Its W atom is bonded to one O of the face's own", "molecules": ["WF₆, tungsten hexafluoride", "H₂S, hydrogen sulfide", "HF, hydrogen fluoride"], "series": [{"series": "on α-cristobalite SiO₂(101) with 4.9 single silanols per nm²: first MF₆ binds at O–H and loses F as HF; and in this step H₂S replaces the grafted group's F with SH, releasing HF", "what_changes": "the central atom M", "here": "W"}, {"series": "on α-cristobalite SiO₂(101) with 4.9 single silanols per nm²: first WL₆ binds at O–H and loses L as HL; and in this step H₂S replaces the grafted group's L with SH, releasing HL", "what_changes": "the ligand L", "here": "F"}, {"series": "on α-cristobalite SiO₂(101) with 4.9 single silanols per nm²: first WF₆ binds at O–H and loses F as HF; and in this step HY replaces the grafted group's F with Y, releasing HF", "what_changes": "the molecule HY", "here": "H₂S"}], "method": {"slab": "The slab was cut from the bulk crystal, with two sheets of tetrahedra. Its lowest layers are held at the bulk's places, and their cut bonds are capped with H. Its top was annealed with the learned potential PET-MAD-S 1.6, and r²SCAN+rVV10 then chose among several forms. The cell has r²SCAN+rVV10's own lattice constants. For this record DFT relaxed all but the 40 held atoms of the slab's 117 (WSi₃₂H₁₅O₆₄F₅), in a periodic cell of 12.86 by 12.86 Å at 99° (1.63 nm²) that is 25 Å high. Any DFT that went into making the slab beforehand, as for its lattice constants, was done in our DFT code, another plane-wave PAW code.", "dft": "Plane-wave PAW DFT in VASP 6.6.1, with a cutoff of 500 eV, the Γ point alone, Gaussian smearing of 0.01 eV and a dipole correction. Each gas is one molecule in a box, at the same cutoff. The PAW datasets are VASP's F_GW_new, H_GW, O_GW_new, S_h, Si and W_sv_GW, whose projectors are applied in real space on slabs. Structures were converged on r²SCAN+rVV10's own forces, to 0.03 eV/Å unless a doubt says otherwise, by our optimiser, in which a learned potential only chooses the next point. Each energy is then a single point from a fresh start, with its total moment held at a whole number. Where a closed shell on a slab had orbitals that polarise easily, or a narrow gap, a start with opposed moments was tried too, and a triplet if that won, if the gap was narrow or, in r²SCAN+rVV10, if one atom had filled and empty levels close together. A molecule with a small gap was tried at other total moments. Other methods began from r²SCAN+rVV10's moments, and on a slab kept an open shell's total. The lowest state is given, and that search can miss a lower one. The values in HSE06-D3(BJ), rev-vdW-DF2 and RPBE are such single points on r²SCAN+rVV10's structures, and not those methods' own minima or saddles. RPBE has no dispersion term, so can put a state that dispersion binds, as it does a large adsorbed molecule, far too high. Short launches in RPBE start each run, seed its spins, and print the charges of r²SCAN+rVV10's orbitals, which they then hold still. Their energies and forces, of which VASP can warn, aren't used.", "search": "Paths were searched with the potential PET-MAD (PET-MAD-S 1.6, learned from r²SCAN without spin), with D3(BJ) added. From 8 choices of reacting atoms it relaxed 207 poses with the bonds half made, tried to climb from 32 of them to saddles, and drove the bonds from 20 other starts, and found 45 paths, repeats included. The choices were of these sorts: at the grafted W, with the molecule's hydrogen going straight to the F; at the grafted W, with the molecule's proton passed on by an OH bonded to one Si. A second learned potential made 184 further searches for saddles and relaxed 200 poses of the adsorbed gas. The path that is given began as the second potential's proposal. 9 of the lowest paths were then tried in DFT. The record gives one that runs downhill from the gas if there is one, and otherwise the lowest, preferring those without side reactions. Each saddle has a negative curvature in DFT, and was followed down on both sides. A lower path, or another reaction altogether, may exist. Any barrier between the gas and the path's start wasn't searched for in DFT.", "clusters": "A value “on a cluster” is the slab's in HSE06-D3(BJ), plus the named method's less HSE06-D3(BJ)'s on H7F5O2SSiW, which is cut from each structure around the reacting atoms, with H on its 4 cut bonds. A gas is its own cluster. Those runs are PySCF's, all-electron and scalar-relativistic (X2C), with density fitting and no counterpoise correction. The functionals are in x2c-TZVPPall with added diffuse functions, and the VV10 and rVV10 terms are evaluated on densities that were converged without them. Whatever the cluster leaves out, such as most of a molecule's binding by dispersion, stays the hybrid's. As a test of the cut, the change from r²SCAN+rVV10 to HSE06-D3(BJ) in the barrier differs by 0.06 eV between cluster and slab, or 6% of that value. In six other cases, ωB97M-V's values on a cluster lay a mean 0.07 eV (6%) from its values on the whole slab in our DFT code, mostly binding more, and 0.19 eV (25%) for one adsorption.", "zero_point_terms": "They are harmonic, from the vibrations of 13 atoms at and around the reacting bonds, with all the others held. Each is for r²SCAN+rVV10's own states, and needn't suit a method whose value is between others. DFT's are from central differences of 0.03 Å, which soften the turning of an X–H, so that a free H₂'s or HF's reads up to about 200i cm⁻¹. "}, "known_errors": ["This sort of step missed our check against measurements. Against 4 measured apparent activation energies, of silanes with silica's OH and of water with Al–CH₃, with zero-point terms added, r²SCAN+rVV10 was off by 0.27 eV on average (31% of their mean size), and too low in 2. On the same structures the error was 0.26 eV (30%) in HSE06-D3(BJ), 0.28 eV (33%) in rev-vdW-DF2, 0.48 eV (56%) in RPBE. Of 5 differences over 0.3 eV between those cases, r²SCAN+rVV10 had the right sign in 3, and was off by 0.45 eV (55%) on average. One reference was measured in supercritical CO₂, and one is our slope through two measured rates. No barrier of a metal precursor, or on a nitride, was checked. As a rough test of energies, one molecule's ligand exchanges in r²SCAN+rVV10 released this share of a whole cycle's measured heat, which includes the film's condensation: 72% for Al₂O₃. These checks, and any counts of repeated searches, are from calculations in our DFT code, another code. On our DFT code's structures for 81 cases, VASP's barriers and energies differed from that code's by a mean 0.016 eV in r²SCAN+rVV10 (1.4% of their mean size), by 0.009 eV or less in HSE06-D3(BJ) and RPBE (under 1%), and by 0.031 eV in rev-vdW-DF2 (3%). In the 38 quickest of 64 cases that were repeated whole, r²SCAN+rVV10's values differed by a median 0.013 eV (1%). But three of those searches ended with another path or site, and had values up to fourfold, or 1.5 eV, apart.", "In 97 random steps of this kind, searched with one potential, a second search with twice the tries found a path more than 0.1 eV lower, or one with no barrier, in 16, where barriers averaged 0.9 eV. Three slower ones hadn't ended, and neither search can find a mechanism that wasn't among its routes.", "In our DFT code, a finer k-mesh moved barriers and reaction energies by under 0.01 eV on average (under 1%), and by 0.17 eV at most.", "Energies are electronic ones, extrapolated to no smearing, with no zero-point, thermal or entropy terms and no spin–orbit coupling. They hold for this slab and coverage, and the slab's size wasn't varied for this case."], "doubts": ["Some of these results are doubtful; see the notes after them."], "reacting_bonds": {"site_and_mechanism": "at the grafted W, with the molecule's proton passed on by an OH bonded to one Si", "bonds_to_form": ["W112–S118", "H119–O98", "H102–F115"], "bonds_to_break": ["S118–H119", "O98–H102"], "bonds_free_to_break_or_stay": ["W112–F115"]}, "outcome": "One saddle was found on the path. The path's largest rise is from the adsorbed complex to the products apart.", "values": [{"quantity": "barrier", "definition": "The energy of the saddle less that of the adsorbed complex. The path itself starts 0.42 eV above the latter, and no barrier between those two was calculated.", "eV": {"r²SCAN+rVV10": 0.95, "HSE06-D3(BJ)": 1.09, "rev-vdW-DF2": 1.0, "RPBE": 1.37, "ωB97M-V on a cluster": 1.23}, "agreement": "The slab's 3 methods with dispersion span 0.14 eV, or 15% of r²SCAN+rVV10's value.", "zero_point_term_to_add_eV": {"r²SCAN+rVV10": 0.01}}, {"quantity": "saddle's energy from the gas", "definition": "The energy of the saddle less that of the reactants apart. It's negative where the saddle lies below the gas's level.", "eV": {"r²SCAN+rVV10": 0.53, "HSE06-D3(BJ)": 0.65, "rev-vdW-DF2": 0.61, "RPBE": 1.39, "ωB97M-V on a cluster": 0.83}, "agreement": "The slab's 3 methods with dispersion agree on the sign, and span 0.12 eV, or 23% of r²SCAN+rVV10's value. RPBE, without dispersion, has the same sign as r²SCAN+rVV10.", "zero_point_term_to_add_eV": {"r²SCAN+rVV10": 0.07}}, {"quantity": "reverse barrier", "definition": "The energy of the saddle less that of the path's end.", "eV": {"r²SCAN+rVV10": 0.39, "HSE06-D3(BJ)": 0.56, "rev-vdW-DF2": 0.46, "RPBE": 0.64, "ωB97M-V on a cluster": 0.54}, "agreement": "The slab's 3 methods with dispersion span 0.17 eV, or 44% of r²SCAN+rVV10's value.", "zero_point_term_to_add_eV": {"r²SCAN+rVV10": -0.06}}, {"quantity": "largest rise", "definition": "Each method's own largest rise from one state to a later one, between the reactants and the products, among the states that it calculated. In r²SCAN+rVV10 it's from the adsorbed complex to the products apart.", "eV": {"r²SCAN+rVV10": 1.09, "HSE06-D3(BJ)": 1.09, "rev-vdW-DF2": 1.0, "RPBE": 1.39, "ωB97M-V on a cluster": 1.23}, "agreement": "The slab's 3 methods with dispersion span 0.09 eV, or 8% of r²SCAN+rVV10's value.", "zero_point_term_to_add_eV": {"r²SCAN+rVV10": -0.03}}, {"quantity": "adsorption energy", "definition": "The energy of the adsorbed complex less that of the reactants apart. It's negative where the gas binds, before it reacts. Only places near the reacting sites were searched.", "eV": {"r²SCAN+rVV10": -0.42, "HSE06-D3(BJ)": -0.43, "rev-vdW-DF2": -0.39, "RPBE": 0.02, "ωB97M-V on a cluster": -0.4}, "agreement": "The slab's 3 methods with dispersion agree on the sign, and span 0.04 eV, or 10% of r²SCAN+rVV10's value.", "zero_point_term_to_add_eV": {"r²SCAN+rVV10": 0.06}}, {"quantity": "reaction energy", "definition": "The energy of the products apart less that of the reactants apart. It's negative where the step releases energy. The surface after was relaxed from this path's end, and may not be in its lowest form.", "eV": {"r²SCAN+rVV10": 0.67, "HSE06-D3(BJ)": 0.53, "rev-vdW-DF2": 0.59, "RPBE": 0.81, "ωB97M-V on a cluster": 0.71}, "agreement": "The slab's 3 methods with dispersion agree on the sign, and span 0.14 eV, or 21% of r²SCAN+rVV10's value. RPBE, without dispersion, has the same sign as r²SCAN+rVV10.", "zero_point_term_to_add_eV": {"r²SCAN+rVV10": 0.03}}, {"quantity": "reaction energy to the lowest product found", "definition": "The same equation's energy, to the lowest product of a separate search over sites and conformers, which a learned potential proposed and DFT relaxed. No path to that product was calculated. This case's series take this value. Its route or site, before it relaxed: at the grafted W, with the molecule's hydrogen going straight to the F. In it W112 is bonded to O105, F114, F113, F117, F115 and S118; S118 is bonded to H120 and W112.", "eV": {"r²SCAN+rVV10": 0.56, "HSE06-D3(BJ)": 0.42, "rev-vdW-DF2": 0.48, "RPBE": 0.65}, "agreement": "The slab's 3 methods with dispersion agree on the sign, and span 0.14 eV, or 25% of r²SCAN+rVV10's value. RPBE, without dispersion, has the same sign as r²SCAN+rVV10."}, {"quantity": "reaction energy before anything leaves", "definition": "The energy of the path's end less that of the reactants apart.", "eV": {"r²SCAN+rVV10": 0.14, "HSE06-D3(BJ)": 0.1, "rev-vdW-DF2": 0.15, "RPBE": 0.75, "ωB97M-V on a cluster": 0.29}, "agreement": "The slab's 3 methods with dispersion agree on the sign, and span 0.05 eV, or 36% of r²SCAN+rVV10's value. RPBE, without dispersion, has the same sign as r²SCAN+rVV10.", "zero_point_term_to_add_eV": {"r²SCAN+rVV10": 0.13}}, {"quantity": "desorption energy of what leaves", "definition": "The energy of the products apart less that of the path's end. It includes the surface's relaxation afterwards, and no barrier to it was searched for.", "eV": {"r²SCAN+rVV10": 0.53, "HSE06-D3(BJ)": 0.44, "rev-vdW-DF2": 0.44, "RPBE": 0.07, "ωB97M-V on a cluster": 0.42}, "agreement": "The slab's 3 methods with dispersion agree on the sign, and span 0.09 eV, or 17% of r²SCAN+rVV10's value. RPBE, without dispersion, has the same sign as r²SCAN+rVV10.", "zero_point_term_to_add_eV": {"r²SCAN+rVV10": -0.1}}], "rate_constants": {"about": "log₁₀ of rates in s⁻¹ over one saddle at one site, by harmonic transition-state theory. Each takes its method's energies, and r²SCAN+rVV10's quantum vibrations of the atoms that the zero-point terms cover, with those under 50 cm⁻¹ raised to that. The spread is that of the methods with dispersion. It isn't the whole error, since tunnelling, other paths, anharmonic motion and the other atoms' entropy are left out. None is given where a barrier is too low for the theory, or from a molecule that the method binds by under 3kT. They haven't been checked against measurements, and aren't rates of growth or etching.", "tables": [{"of": "From the gas over the saddle. It's for a free site and an ideal gas at 1 Torr, and holds while adsorbed molecules mostly desorb again. None is given where they would mostly fill the site. The products lie above this saddle, so the whole step can be far slower.", "rates": [{"celsius": 100, "log10_per_second": {"r²SCAN+rVV10": -7.6, "HSE06-D3(BJ)": -9.3, "rev-vdW-DF2": -8.7, "RPBE": -19.2, "ωB97M-V on a cluster": -11.6}, "spread_in_decades": 4.0}, {"celsius": 200, "log10_per_second": {"r²SCAN+rVV10": -6.1, "HSE06-D3(BJ)": -7.4, "rev-vdW-DF2": -6.9, "RPBE": -15.2, "ωB97M-V on a cluster": -9.2}, "spread_in_decades": 3.1}, {"celsius": 300, "log10_per_second": {"r²SCAN+rVV10": -5.1, "HSE06-D3(BJ)": -6.2, "rev-vdW-DF2": -5.8, "RPBE": -12.6, "ωB97M-V on a cluster": -7.7}, "spread_in_decades": 2.6}, {"celsius": 400, "log10_per_second": {"r²SCAN+rVV10": -4.4, "HSE06-D3(BJ)": -5.3, "rev-vdW-DF2": -5.0, "RPBE": -10.8, "ωB97M-V on a cluster": -6.6}, "spread_in_decades": 2.2}]}, {"of": "From the adsorbed complex over the saddle. The molecule can desorb instead, so this doesn't rank gases by how readily they react. The products lie above this saddle, so the whole step can be far slower.", "rates": [{"celsius": 100, "log10_per_second": {"r²SCAN+rVV10": -2.8, "HSE06-D3(BJ)": -4.7, "rev-vdW-DF2": -3.6, "RPBE": null, "ωB97M-V on a cluster": -6.6}, "spread_in_decades": 3.8}, {"celsius": 200, "log10_per_second": {"r²SCAN+rVV10": -0.3, "HSE06-D3(BJ)": -1.8, "rev-vdW-DF2": -0.9, "RPBE": null, "ωB97M-V on a cluster": -3.3}, "spread_in_decades": 3.0}, {"celsius": 300, "log10_per_second": {"r²SCAN+rVV10": 1.3, "HSE06-D3(BJ)": 0.1, "rev-vdW-DF2": 0.8, "RPBE": null, "ωB97M-V on a cluster": -1.2}, "spread_in_decades": 2.5}, {"celsius": 400, "log10_per_second": {"r²SCAN+rVV10": 2.4, "HSE06-D3(BJ)": 1.4, "rev-vdW-DF2": 2.0, "RPBE": null, "ωB97M-V on a cluster": 0.3}, "spread_in_decades": 2.1}]}, {"of": "Backwards from the path's end over the saddle. The molecule can desorb instead, so this doesn't rank gases by how readily they react.", "rates": [{"celsius": 100, "log10_per_second": {"r²SCAN+rVV10": 6.9, "HSE06-D3(BJ)": 4.6, "rev-vdW-DF2": 6.0, "RPBE": null, "ωB97M-V on a cluster": 4.9}, "spread_in_decades": 2.3}, {"celsius": 200, "log10_per_second": {"r²SCAN+rVV10": 7.7, "HSE06-D3(BJ)": 5.9, "rev-vdW-DF2": 7.0, "RPBE": null, "ωB97M-V on a cluster": 6.1}, "spread_in_decades": 1.8}, {"celsius": 300, "log10_per_second": {"r²SCAN+rVV10": 8.2, "HSE06-D3(BJ)": 6.7, "rev-vdW-DF2": 7.7, "RPBE": null, "ωB97M-V on a cluster": 6.9}, "spread_in_decades": 1.5}, {"celsius": 400, "log10_per_second": {"r²SCAN+rVV10": 8.6, "HSE06-D3(BJ)": 7.3, "rev-vdW-DF2": 8.1, "RPBE": null, "ωB97M-V on a cluster": 7.5}, "spread_in_decades": 1.3}]}]}, "notes": ["HSE06-D3(BJ)'s exact exchange is on VASP's coarser grid (PRECFOCK = Fast). "], "states": {"about": "All of these are r²SCAN+rVV10's, unless a key names another method. An atom's number is its place in the cell, and a bonded neighbour is any atom within about 1.3 times the sum of the covalent radii, which at a saddle can be a mere contact. Energies count from the surface before the step, with any arriving gas far away. An imaginary wavenumber is from DFT's curvature along a direction that the optimiser's model gave, so its size is roughly a lower limit. Stiff vibrations are the harmonic ones above 1300 cm⁻¹, of the atoms around the reacting bonds alone. A slab's gap and edges are those of the whole thin slab at its k-points, surface states and underside included, so they aren't the material's own. Where a molecule has no bound empty level, its LUMO is a state of its box. The dipole is the whole cell's, and is positive where its positive end is on top. Bader's charges are from VASP's smooth valence density, in basins that critic2 found, and in tests lay up to 0.23 e from those of our DFT code (about 6% of Si's, and 10% of H's). ", "in_order": [{"state": "the surface before the step", "is": "a minimum", "lengths_Å": {"H102–F115": 2.0, "O98–H102": 0.96, "W112–F115": 1.86}, "stiff_vibrations_per_cm": [3791], "bonded_neighbours_Å": {"O98": "H102 0.96, Si74 1.62", "H102": "O98 0.96", "W112": "O105 1.83, F114 1.84, F116 1.84, F113 1.85, F115 1.86, F117 1.87", "F115": "W112 1.86"}, "bader_charges_e": {"O98": -1.49, "H102": 0.69, "W112": 3.39, "F115": -0.61}, "gap_eV": {"r²SCAN+rVV10": 3.35, "HSE06-D3(BJ)": 4.51}, "band_edges_from_the_vacuum_eV": {"r²SCAN+rVV10": {"highest_filled": -8.51, "lowest_empty": -5.16}, "HSE06-D3(BJ)": {"highest_filled": -9.41, "lowest_empty": -4.9}}, "dipole_e_Å": -0.3}, {"state": "the arriving gas", "is": "a molecule of H₂S", "lengths_Å": {"S118–H119": 1.34}, "stiff_vibrations_per_cm": [2692, 2705], "bonded_neighbours_Å": {"S118": "H119 1.34, H120 1.34", "H119": "S118 1.34"}, "bader_charges_e": {"S118": 0.12, "H119": -0.06}, "homo_lumo_gap_eV": {"r²SCAN+rVV10": 6.15, "HSE06-D3(BJ)": 6.45}}, {"state": "the adsorbed complex", "is": "a minimum off the path, the lowest that was found with the gas whole, which may lie at another site", "energy_eV": -0.42, "lengths_Å": {"S118–H119": 1.34, "S118–H102": 2.37, "H119–O88": 2.48}, "stiff_vibrations_per_cm": [2657, 2669, 3517], "bonded_neighbours_Å": {"O88": "Si84 1.62, Si64 1.63", "H102": "O98 0.98", "S118": "H119 1.34, H120 1.34", "H119": "S118 1.34"}, "bader_charges_e": {"O88": -1.62, "H102": 0.65, "S118": 0.11, "H119": -0.02, "sum over the atoms from the gas": 0.05}, "gap_eV": {"r²SCAN+rVV10": 2.36, "HSE06-D3(BJ)": 3.2}, "dipole_e_Å": -0.47}, {"state": "the path's start", "is": "a minimum", "energy_eV": 0.0, "lengths_Å": {"W112–S118": 2.73, "H119–O98": 2.04, "H102–F115": 1.71, "S118–H119": 1.35, "O98–H102": 0.97, "W112–F115": 1.96}}, {"state": "the saddle", "is": "a saddle", "energy_eV": 0.53, "lengths_Å": {"W112–S118": 2.52, "H119–O98": 1.07, "H102–F115": 1.22, "S118–H119": 1.84, "O98–H102": 1.12, "W112–F115": 2.19}, "angles_deg": {"H119–S118–W112": 101, "F115–W112–S118": 76, "S118–H119–O98": 155, "H102–O98–H119": 91, "O98–H102–F115": 165, "W112–F115–H102": 124}, "stiff_vibrations_per_cm": [1444, 1631, 2230, 2606], "bonded_neighbours_Å": {"O98": "H119 1.07, H102 1.12, Si74 1.67", "H102": "O98 1.12, F115 1.22", "W112": "F116 1.85, F113 1.86, F114 1.87, F117 1.88, F115 2.19, O105 1.87, S118 2.52", "F115": "H102 1.22, W112 2.19", "S118": "H120 1.35, W112 2.52", "H119": "O98 1.07"}, "bader_charges_e": {"O98": -1.45, "H102": 0.71, "W112": 3.19, "F115": -0.74, "S118": -0.33, "H119": 0.58}, "gap_eV": {"r²SCAN+rVV10": 2.89, "HSE06-D3(BJ)": 3.79}, "dipole_e_Å": -0.72}, {"state": "the path's end", "is": "a minimum", "energy_eV": 0.14, "lengths_Å": {"W112–S118": 2.39, "H119–O98": 0.98, "H102–F115": 0.97, "S118–H119": 2.35, "O98–H102": 1.5, "W112–F115": 3.65}, "stiff_vibrations_per_cm": [2528, 3013, 3477], "bonded_neighbours_Å": {"O98": "H119 0.98, Si74 1.65", "H102": "F115 0.97", "W112": "F113 1.83, F116 1.85, F114 1.86, F117 1.87, O105 1.86, S118 2.39", "F115": "H102 0.97", "S118": "H120 1.35, W112 2.39", "H119": "O98 0.98"}, "bader_charges_e": {"O98": -1.46, "H102": 0.77, "W112": 3.17, "F115": -0.8, "S118": -0.4, "H119": 0.65}, "gap_eV": {"r²SCAN+rVV10": 2.62, "HSE06-D3(BJ)": 3.48}, "dipole_e_Å": -0.54}, {"state": "the surface after the step", "is": "a minimum", "lengths_Å": {"W112–S118": 2.38, "H119–O98": 0.97, "S118–H119": 2.31}, "stiff_vibrations_per_cm": [2505, 3544], "bonded_neighbours_Å": {"O98": "H119 0.97, Si74 1.62", "W112": "F114 1.85, F113 1.85, F116 1.85, F117 1.87, O105 1.85, S118 2.38", "S118": "H120 1.36, W112 2.38", "H119": "O98 0.97"}, "bader_charges_e": {"O98": -1.47, "W112": 3.17, "S118": -0.41, "H119": 0.64}, "gap_eV": {"r²SCAN+rVV10": 2.52, "HSE06-D3(BJ)": 3.37}, "band_edges_from_the_vacuum_eV": {"r²SCAN+rVV10": {"highest_filled": -7.8, "lowest_empty": -5.28}, "HSE06-D3(BJ)": {"highest_filled": -8.38, "lowest_empty": -5.0}}, "dipole_e_Å": -0.45}, {"state": "the leaving gas", "is": "a molecule of HF", "lengths_Å": {"H102–F115": 0.92}, "stiff_vibrations_per_cm": [4046], "bonded_neighbours_Å": {"H102": "F115 0.92", "F115": "H102 0.92"}, "bader_charges_e": {"H102": 0.74, "F115": -0.74}, "homo_lumo_gap_eV": {"r²SCAN+rVV10": 9.72, "HSE06-D3(BJ)": 10.72}}]}, "structures": {"about": "Positions in Å of the reacting groups and the atoms that hold them, with the vacuum along +z. The slab is periodic in its plane, so two bonded atoms may be printed a cell apart. The minima and saddles are r²SCAN+rVV10's.", "the path's start": "Si74 1.14 10.56 12.35; O98 1.00 11.10 13.87; H102 1.58 11.78 14.25; O105 4.97 11.73 14.28; W112 4.48 12.20 16.01; F113 3.63 12.34 17.64; F114 5.52 10.74 16.58; F115 2.65 12.50 15.37; F116 6.00 12.99 16.74; F117 4.40 13.99 15.44; S118 3.14 9.82 16.04; H119 2.13 9.99 15.15; H120 3.93 9.17 15.16", "the saddle": "Si74 1.19 10.55 12.34; O98 1.25 11.04 13.93; H102 1.87 11.89 14.33; O105 4.91 11.64 14.21; W112 4.40 11.85 16.01; F113 3.19 12.28 17.35; F114 5.49 10.33 16.17; F115 2.62 12.59 14.98; F116 5.65 12.32 17.29; F117 4.63 13.68 15.63; S118 2.84 9.87 16.00; H119 1.68 10.36 14.65; H120 3.62 9.07 15.25", "the path's end": "Si74 1.23 10.54 12.40; O98 1.39 11.02 13.97; H102 1.86 12.28 14.64; O105 4.92 11.77 14.29; W112 5.28 11.25 16.03; F113 4.12 12.36 16.92; F114 6.32 9.86 15.37; F115 2.22 13.03 15.14; F116 6.01 10.78 17.67; F117 6.59 12.59 16.02; S118 3.44 9.73 16.16; H119 1.84 10.39 14.57; H120 3.99 8.80 15.34"}, "notes_on_the_results": {"doubts": ["The path's start lies 0.42 eV above the adsorbed complex. No path up to it was converged, so a higher saddle may lie there. Or a much easier way may start from that complex."]}, "run_times": ["search for the lowest product with the learned potential PET-MAD and D3(BJ), 2 runs (119 to 120 atoms): 458 to 493 s each on 16 vCPUs (AMD EPYC, Intel Xeon).", "first guesses at the step's saddles with the learned potential PET-MAD and D3(BJ), 2 runs (119 to 120 atoms): 613 to 653 s each on 16 vCPUs (AMD EPYC).", "relaxations with a learned potential, and not DFT, 3 runs (117 to 120 atoms): 24 to 47 s each on one shared H100.", "checks of the proposed structures with the learned potential PET-MAD and D3(BJ), 3 runs (119 to 120 atoms): 48 to 1,697 s each on 8 vCPUs (AMD EPYC).", "search for the step's paths with the learned potential PET-MAD and D3(BJ) (120 atoms): 6,364 s on 16 vCPUs (AMD EPYC).", "searches for saddles and their ends with a learned potential, and not DFT, 3 runs (120 atoms): 35 to 192 s each on one shared H100.", "single points of a molecule or a capped cluster in HSE06-D3(BJ), ωB97M-V, r²SCAN+rVV10, in a triple-zeta basis, in PySCF, 4 runs (2 to 15 atoms): 9 to 220 s each on 8 vCPUs (AMD EPYC).", "single points of a molecule or a capped cluster in HSE06-D3(BJ), ωB97M-V, r²SCAN+rVV10, in a triple-zeta basis, in PySCF, 3 runs (17 atoms): 145 to 210 s each on 16 vCPUs (AMD EPYC)."]}